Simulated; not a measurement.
{"formula": "C9H5NO3", "space_group": "Pbcn", "property": "relaxed structure and formation energy", "method": {"name": "r²SCAN+rVV10", "program": "dft", "known_error": "On molecular and organic crystals with hydrogen in our tests, none with a Hubbard U, it put 14 formation energies 0.1 eV per atom below their measured enthalpies, and made volumes 5% too small, on average. Its competing phases and elements may have used any of our builds. Put on one zero, their energies agreed within 0.13 meV per atom in nine of ten, but about one magnetic run in fifty ended in another state."}, "notes": ["The hull is built from a list of measured and predicted phases of these elements, in the same method. Most of those were relaxed by a learned potential and then loosely by DFT, which in a few left the potential's cell as it was.", "The formation energy leaves out zero-point energy, which matters with so much hydrogen.", "The cohesive energy is relative to free atoms, and not to free molecules.", "An organic compound can lie far above the hull and still keep, since its bonds change only over high barriers.", "The groups are judged by their atoms' distances, and leave out bonds to metals.", "A label such as C1 counts that element's sites, in the structure's order.", "The formation energy is relative to graphite, H₂ molecules, O₂ molecules and N₂ molecules.", "Our list of phases has no other structure of this formula, so none was compared."], "caution": "Some of these results are doubtful; see the notes after them.", "structure": {"cell": {"a": 5.107, "b": 18.603, "c": 7.81}, "sites": [["C", "4c", 0, 0.0323, 0.25], ["C", "4c", 0, 0.1432, 0.25], ["C", "4c", 0, 0.8103, 0.25], ["C", "8d", 0.1649, 0.0839, 0.1656], ["C", "8d", 0.192, 0.0781, 0.6644], ["C", "8d", 0.194, 0.1519, 0.6631], ["H", "4c", 0, 0.7521, 0.25], ["H", "8d", 0.1508, 0.3208, 0.0951], ["H", "8d", 0.1643, 0.4548, 0.0995], ["O", "4c", 0, 0.208, 0.25], ["O", "8d", 0.1482, 0.4173, 0.5677], ["N", "4c", 0, 0.9576, 0.25]], "relaxed_in": "r²SCAN+rVV10", "before_relaxation": {"source": "a measured one from the Crystallography Open Database", "space_group": "Pbcn", "cell": {"a": 5.065, "b": 18.8, "c": 8.161}, "sites": [["C", "4c", 0, 0.0313, 0.25], ["C", "4c", 0, 0.1402, 0.25], ["C", "4c", 0, 0.8118, 0.25], ["C", "8d", 0.1625, 0.082, 0.1671], ["C", "8d", 0.1879, 0.0792, 0.6638], ["C", "8d", 0.1902, 0.1514, 0.6636], ["H", "4c", 0, 0.7609, 0.25], ["H", "8d", 0.1706, 0.3201, 0.1032], ["H", "8d", 0.1779, 0.4499, 0.1194], ["O", "4c", 0, 0.2039, 0.25], ["O", "8d", 0.1529, 0.419, 0.5708], ["N", "4c", 0, 0.9567, 0.25]]}}, "values": {"formation_energy_eV_per_atom": -0.166, "energy_above_hull_meV_per_atom": 370, "cohesive_energy_eV_per_atom": 5.41, "band_gap_eV": 1.45, "gap_is_direct": false, "least_direct_gap_eV": 1.48, "density_g_per_cm3": 1.57, "volume_Å3_per_atom": 10.31, "magnetic_order": "none", "covalent_groups_of_non_metals_per_formula_unit": {"C9H5NO3": 1}, "dimensions_of_bonding": 0, "is_polar": false, "nearest_neighbours_Å": {"C–H": 1.08, "C–O": 1.2, "C–N": 1.36}, "neighbours": {"C1": "1 N at 1.39 Å and 2 C at 1.44 Å", "C2 and C4": "1 O at 1.20 to 1.22 Å and 2 C at 1.44 to 1.54 Å", "C3 and C6": "1 H at 1.08 Å and 2 C at 1.37 to 1.39 Å (C–C–C 119 to 120°)", "C5": "1 H at 1.08 Å, 1 N at 1.36 Å and 1 C at 1.37 Å (N–C–C 120°)", "H1, H2 and H3": "1 C at 1.08 Å", "O1 and O2": "1 C at 1.20 to 1.22 Å", "N": "3 C (2 at 1.36 and 1 at 1.39 Å)"}, "lowest_mixture_of_other_formulas": [{"formula": "NH4HCO3", "space_group": "Pccn", "share_of_atoms": 0.556, "formation_energy_eV_per_atom": -0.965, "structure_is_from": "the Materials Project"}, {"formula": "C", "share_of_atoms": 0.444}], "energy_above_that_mixture_meV_per_atom": 370}, "measured": ["Measured at 290 K: a = 5.065 Å, b = 18.800 Å and c = 8.161 Å (Acta Crystallographica E, 2007; COD 2214284). The relaxed volume is 4.5% smaller. In the measured cell, the relaxed fractional coordinates put every atom but H within 0.08 Å of its measured place, and every H within 0.20 Å. A measured place of H is often rough, above all where it was found with X-rays, which hardly see H and put it too near the atom that it is bonded to."], "notes_on_the_results": {"notes": ["DFT reaches this structure both by itself and after a learned potential has taken the relaxation's first steps. No distortion of lower symmetry was looked for, except any that an order of spins or orbitals brings, so the crystal may be unstable against one.", "The strongest bonds, judged by their lengths, form separate C₉H₅O₃N groups, and the shortest contact between those is H–O at 2.18 Å. Between atoms other than H it is C–O at 2.95 Å.", "No moments survive from a start with parallel spins.", "The band gap is indirect, from Γ to a point near k = (0.33, 0, 0). The least direct gap lies at Γ. Here k is in the reciprocal axes of the conventional cell.", "In our tests on crystals of molecules, so narrow a gap in r²SCAN+rVV10 was typically 25 to 40% narrower than HSE06's, which may itself be too narrow."]}, "run_times": {"relaxation_and_ground_state": ["The learned potential PET-MAD, first guess at the structure, which DFT may not use (72 atoms): 32 s on 4 vCPUs (Intel Xeon).", "r²SCAN+rVV10 single point, 2 runs (72 atoms, 12 k-points, spin-polarised): 7 to 10 s each on 16 vCPUs (AMD EPYC).", "r²SCAN+rVV10 relaxation, 4 runs (72 atoms): from 11 s (12 k-points, 6 steps) to 28 s (12 k-points, 11 steps) on 16 vCPUs, summing to 88 s.", "r²SCAN+rVV10 single point with band energies, 3 runs (72 atoms, 18 k-points): from 8 s (bands at 7 k-points) to 37 s (bands at 37 k-points) on 16 vCPUs, summing to 57 s.", "Together these used 45 vCPU-minutes."]}}